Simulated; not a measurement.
{"film": "amorphous Ga–Zn oxide (Ga:Zn = 2:1)", "defect": "one added H", "method": "Plane-wave PAW DFT in VASP 6.6.1, with the potentials In_d, Ga_d_GW, Zn, O and H, at 450 eV, in a periodic amorphous cell of about 72 metal atoms, made self-consistent at the one k-point (¼, ¼, ¼). Each run begins with a rough one in PBEsol, which in a charged cell gives a BRMIX warning, as it starts from neutral atoms. Every run is a single point at a structure that r²SCAN relaxed in our DFT code, in a cell that a learned potential had quenched. A defect's structure is a minimum from a search about one site. It needn't be the lowest there, nor its charge the stable one. The cell has one defect for about 100 O, and a uniform background cancels any charge. Its O are matched to the perfect film's by the least movement, which also names any vacant site, and a distance from the defect is from the nearest of that site and its H. r²SCAN and LAK are meta-GGAs, and HSE06 is a screened hybrid. A shift is a core electron's binding energy, as XPS sees it, less its element's mean in the perfect cell. An initial-state shift has no hole, and is that of the depth of r²SCAN's 1s level, for the metals too. A shift with the hole comes from the cost in total energy of taking an electron from one atom's O 1s, In 3d, Ga 2p or Zn 2p shell and out of the cell, while the valence electrons relax, without spin, and the atoms and the other core electrons are held. That cost less the 1s level's depth is set against its mean over eight O, or two atoms of that metal, drawn at random from the perfect cell, and the difference is added to the initial-state shift. A defect's cell is aligned with the perfect one on the levels of the half of the atoms that lie furthest from the defect. The atoms described are any hydroxyl's O, the nearest metal to any H on metal and, where electrons are trapped, the nearby metal or pair of metals whose spheres gain most s electrons in r²SCAN. Beside an H, those must also match the metals that hold the electrons in our DFT code. If that leaves no O or no metal, the most changed one is added, which is that within 4 Å whose 1s level the defect moves most, up or down. In, Ga and Zn count as bonded to O within 2.65, 2.35 and 2.5 Å, and to H within 2.45, 2.2 and 2.25, and H to O within 1.3.", "film's_making": "The film is modelled by 8 cubic, periodic and stoichiometric cells of 168 atoms, with no surface and no hydrogen of their own. A learned potential cooled each from a melt, at 10 K/ps from 1,900 to 700 K, at no pressure. r²SCAN relaxed the cells to zero pressure, though a cube keeps a shear stress of about 1 GPa, and aged them: it put a vacancy (neutral, and +2) or a proton at each O, or a hydride beside each metal atom, relaxed, undid that and relaxed again, and kept any form that was over 0.04 eV lower with no O–O or metal–metal bond. A wider search can still find lower ones. A sputtered or ALD film isn't made so, and its structure may differ.", "known_errors": "An initial-state shift can have the wrong sign beside a defect: in our first 450 or so defects, r²SCAN's hole added 0.4 to 1.0 eV at a hydroxyl, and took 0.3 to 1.0 eV from a metal with trapped electrons, 0.2 ± 0.1 from a hydride's metal and 0.1 ± 0.2 from an O beside a vacancy. Beside a charged defect that was alone, with no free carriers, the shifts would be roughly 0.2 eV higher for each positive charge and lower for each negative one, which can be 100% of them, and that isn't added. The few drawn atoms leave the zero of the shifts with a hole unsure by about 0.04 eV, or 8% of a shift of 0.5 eV. In five defects' cells, a cutoff of 600 eV or four k-points moved r²SCAN's shifts by at most 0.01 eV, or 2% of their mean size. Between gases, such shifts were within about 5% of those of PySCF with all electrons, though each metal had only two or three gases. No larger cell was tried, and no second code has repeated a film.", "lab_check": "Against hydroxyls' measured O 1s shifts in eight crystalline hydroxides and oxyhydroxides, r²SCAN's were 14% (0.16 eV) off on average, mostly too small, which passes our bar of 25%. LAK's and HSE06's were 12% off. In amorphous InGaZnO₄, ZnGa₂O₄ and ZnAl₂O₄, seven separations of O 1s from a metal's line, less the same in that metal's own oxide, were 92% (0.23 eV) off in r²SCAN, which misses that bar, though the sources themselves scatter by 0.1 to 0.3 eV. The shifts of metal–metal bonds in GaSe and InSe had the right sign and were 33% too small, but are too few for a test. No shift at a vacancy or a hydride was checked.", "series": "XPS shifts: added H atoms in amorphous Ga–Zn oxide (Ga:Zn = 2:1)", "cell": {"name": "cell 1, site 96", "atoms_with_no_defect": "Ga48 Zn24 O96", "side_Å": 12.83, "film's_density_g/cm³": 5.08}, "charge": "−1", "hydrogen_is": "a hydroxyl", "atoms_within_4_Å_of_the_defect_or_described_below,_by_their_numbers_in_this_cell,_xyz_in_Å": "H 168: 0.00 0.00 0.00; O 129: -0.24 -0.66 0.68; O 102: -0.35 1.92 -0.96; O 141: 2.23 -0.28 -0.03; Ga 39: 1.29 -1.71 1.01; Zn 52: -1.33 0.34 2.04; Zn 53: -1.79 0.85 -1.88; O 142: -2.87 0.18 0.63; O 79: 0.84 -0.31 -2.82; O 96: -2.16 -1.14 -1.84; Ga 31: 2.82 1.28 0.71; Ga 44: 2.54 -0.22 -1.90; O 153: -0.81 2.42 1.99; Ga 47: -1.03 3.13 0.26; Ga 12: -3.02 -1.46 -0.25; O 151: 1.99 1.56 2.36; O 95: 0.17 -3.10 1.78; O 72: 2.06 -1.31 2.69; Ga 20: 1.05 3.19 -1.55; O 86: 2.49 2.73 -0.39; O 167: -2.03 -1.30 2.94; O 157: 2.39 -3.03 0.17; O 126: -0.26 0.47 3.84; Ga 29: 1.54 0.19 3.62; Ga 46: -1.63 -2.90 2.19; Ga 0: 4.62 0.76 -2.70", "about_this_form": ["Its H is bonded as at charge +1, and metals nearby trap the two further electrons. Except in Ga-rich films with no In, such forms nearly always lie over their site's form at +1 in HSE06, even with the Fermi level at the conduction edge."], "atoms": [{"line": "O 1s of atom 129", "is": "a hydroxyl's O", "neighbours_(and_how_many_O_each_metal_has)": "Ga at 1.88 Å (5 O), Zn at 2.01 Å (5 O); H at 0.972 Å", "from_the_defect_Å": 0.97, "in_the_perfect_film": "Ga at 1.86 Å (4 O), Ga at 1.88 Å (5 O), Zn at 2.04 Å (5 O)", "moved_from_there_Å": 0.3, "initial-state_shift_in_r²SCAN_eV": 0.55, "of_which_the_change_from_the_perfect_film_eV": 0.3, "shift_with_the_hole_eV": {"r²SCAN": 1.2, "LAK": 1.34, "HSE06": 1.23}}, {"line": "Ga 2p of atom 44", "is": "a metal with a share of the trapped electrons", "neighbours": "O at 1.89, 1.94 and 1.99 Å; nearest metal Ga at 2.44 Å", "from_the_defect_Å": 3.18, "in_the_perfect_film": "O at 1.84, 1.85, 1.86 and 1.87 Å; nearest metal Ga at 2.83 Å", "moved_from_there_Å": 2.25, "s_electrons_gained_in_r²SCAN": 0.15, "initial-state_shift_in_r²SCAN_eV": 0.12, "of_which_the_change_from_the_perfect_film_eV": -0.46, "shift_with_the_hole_eV": {"r²SCAN": -0.3, "LAK": -0.26, "HSE06": -0.31}}, {"line": "Ga 2p of atom 0", "is": "a metal with a share of the trapped electrons", "neighbours": "O at 1.82, 1.88 and 1.93 Å; nearest metal Ga at 2.44 Å", "from_the_defect_Å": 5.41, "in_the_perfect_film": "O at 1.81, 1.82, 1.86 and 1.90 Å; nearest metal Zn at 2.74 Å", "moved_from_there_Å": 0.96, "s_electrons_gained_in_r²SCAN": 0.04, "initial-state_shift_in_r²SCAN_eV": -0.39, "of_which_the_change_from_the_perfect_film_eV": -0.01, "shift_with_the_hole_eV": {"r²SCAN": -0.81, "LAK": -0.83, "HSE06": -0.85}}], "other_atoms_within_4_Å": {"columns": "the atom (and its neighbours), its distance from the defect in Å, its initial-state shift in r²SCAN, and the change in that from the perfect film, in eV", "rows": ["O 102 (Ga2Zn) 2.18 0.02 -0.86", "O 141 (Ga3) 2.25 0.29 0.06", "Ga 39 (5 O) 2.37 0.32 0.00", "Zn 52 (5 O) 2.46 0.11 -0.31", "Zn 53 (4 O) 2.73 -0.27 -0.58", "O 142 (Ga2Zn) 2.95 0.13 -0.29", "O 79 (Ga3) 2.96 0.30 -0.42", "O 96 (Ga2Zn) 3.06 -0.10 -0.21", "Ga 31 (4 O) 3.18 0.34 0.00", "O 153 (Ga2Zn2) 3.24 0.82 -0.17", "Ga 47 (4 O) 3.30 -0.12 -0.36", "Ga 12 (4 O) 3.37 0.08 -0.12", "O 151 (Ga3) 3.46 0.85 -0.05", "O 95 (Ga3) 3.58 0.12 0.01", "O 72 (Ga3) 3.63 0.48 -0.11", "Ga 20 (5 O, was 4 O) 3.70 0.43 -0.32", "O 86 (Ga3) 3.71 0.57 -0.07", "O 167 (Ga2Zn) 3.81 -0.21 -0.18", "O 157 (Ga3) 3.86 0.61 0.07", "O 126 (Ga2Zn2) 3.88 -0.26 -0.12", "Ga 29 (4 O) 3.94 0.06 -0.20", "Ga 46 (4 O) 3.98 0.07 0.00"]}, "initial-state_shifts_in_r²SCAN_of_the_cell's_95_O_other_than_a_hydroxyl's": {"mean_change_from_the_perfect_film_of_the_13_within_4_Å_eV": -0.18, "greatest_eV": {"here": 0.89, "at_the_same_sites_in_the_perfect_film": 0.99}, "number_over_+0.8_eV": {"here": 3, "at_the_same_sites_in_the_perfect_film": 5}}, "rough_addition_to_the_shifts_beside_the_defect_if_it_were_alone,_with_no_background_or_free_carriers,_as_a_point_charge_in_the_film's_calculated_static_permittivity_eV": -0.26, "mean_seconds_for_one_hole_on_16_vCPUs,_with_the_last_two_starting_from_r²SCAN's_orbitals": {"the start in PBEsol": 246, "r²SCAN": 279, "LAK": 310, "HSE06": 2617}, "run_times": ["r²SCAN ground state, with core levels and field gradients, in VASP, 2 runs (168 to 169 atoms): 355 to 550 s each on 16 vCPUs (Intel Xeon).", "single points with a core hole in r²SCAN, then LAK, then HSE06, in VASP, 3 runs (169 atoms): 3,395 to 3,559 s each on 16 vCPUs (AMD EPYC, Intel Xeon).", "LAK ground state, with core levels and field gradients, in VASP (169 atoms): 509 s on 16 vCPUs (AMD EPYC).", "HSE06 ground state, with core levels and field gradients, in VASP (169 atoms): 3,002 s on 16 vCPUs (AMD EPYC)."]}